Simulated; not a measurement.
{"formula": "GaAs", "space_group": "P6_3mc", "property": "vacancy", "of": {"defect": "Ga vacancy", "charge": 0}, "method": {"name": "r²SCAN supercell, relaxed in a fixed cell", "program": "dft", "known_error": "In 25 pure metals the vacancy's energy was 0.3 eV from the measured one on average and up to 1.1 eV off, and five vacancies other than O's in compounds with a gap were 0.2 to 1.1 eV too low; no alloy or metallic compound was checked, and of magnetic compounds only two oxides, whose O vacancies were 0.3 and 0.9 eV too high."}, "notes": ["It is in a supercell of 72 atoms that repeats every 12.0 Å.", "In the compound the chemical potential of Ga is at most its element's, and wherever it is lower, the vacancy costs less by as much.", "The search can miss a lower form, in which a neighbouring anion moves into the empty site. Our studies of charges, which also began from that form, put 8 of 47 such vacancies 0.3 to 1.2 eV lower when neutral.", "This functional tends to spread holes that may really be localised, with a distortion and a deep level, and no starting structure was made to localise a single one.", "Only the neutral defect was calculated, though in a crystal with a gap a charged one may cost less."], "caution": "Some of these results are doubtful; see the notes after them.", "structure": {"cell": {"a": 3.994, "c": 6.587}, "sites": [["Ga", "2b", "1/3", "2/3", 0], ["As", "2b", "1/3", "2/3", 0.3739]], "relaxed_in": "r²SCAN", "starting_structure": "a calculated one from the Open Quantum Materials Database"}, "values": {"formation_energy_with_its_atom_put_in_its_element_eV": 3.42, "the_same_with_no_atom_moved_eV": 3.82, "element_as": "α-Ga (space group Cmce)", "change_of_net_moment_muB": null}, "ground_state": {"method": "r²SCAN", "program": "dft", "energy_above_hull_meV_per_atom": 11, "magnetic_order": "none"}, "notes_on_the_results": {"notes": ["The energy with no atom moved is rough, since it adds the gain by relaxing as found on the relaxation's coarser k-points.", "Relaxing moves the nearest atoms: 4 As by 0.16 to 0.29 Å inwards.", "It has no moment in this cell, where both spins share an odd number of electrons equally, though a lone vacancy would have at least one unpaired. The crystal's gap in r²SCAN is 0.97 eV, and the vacancy leaves 3.0 holes in the valence band or near it. Electrons or holes crowd the band of so small a cell, and an estimate of that, 0.23 eV, has been taken off the energy. Even so, the vacancy's energy can lie 0.5 eV from a lone one's.", "The final run's finer k-points raised the vacancy's energy by 0.08 eV, which is included. A learned potential (PET-OMat) gave DFT its first guess, and found no other low minimum by pushing the atoms around this vacancy. Two further starting structures for DFT had a new bond between two of the vacancy's anions. Those gave no clearly lower form.", "The remaining notes are on the crystal's structure and ground state.", "The crystal lies 11 meV per atom above another structure of this formula, a measured one (COD 9008845) in space group F-43m.", "At its size, the gap in r²SCAN is typically 20 to 40% too narrow, by our tests, and can be under half the real one."]}, "run_times": {"this_property": ["The learned potential PET-OMat, relaxations of a supercell with a vacancy (71 atoms, 1 defect position): 49 s on 16 vCPUs (AMD EPYC).", "r²SCAN relaxation in a fixed cell, 4 runs (2×2×2 k-mesh): from 51 s (71 atoms, 5 steps) to 91 s (71 atoms, 8 steps) on 16 vCPUs (AMD EPYC), summing to 5.0 min.", "r²SCAN single point, 8 runs (71 atoms): from 33 s (2×2×2 k-mesh) to 1.9 min (2×2×2 k-mesh, spin-polarised) on 16 vCPUs (AMD EPYC), summing to 11 min.", "r²SCAN single point, 2 runs (4 atoms): 6 s (144 k-points) and 10 s (864 k-points) on 4 vCPUs (AMD EPYC).", "Together these used 4.4 vCPU-hours.", "Its runs, timed or not, include those on the perfect crystal, but not any shared ones behind its element's energy."]}}